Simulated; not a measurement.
{"formula": "As2Se3", "space_group": "P2_1/c", "property": "vacancy", "of": {"defect": "Se vacancy", "site": ["Se", "4e", 0.1291, 0.6195, 0.5972], "charge": 0}, "method": {"name": "r²SCAN+rVV10 supercell, relaxed in a fixed cell", "program": "dft", "known_error": "In 25 pure metals the vacancy's energy was 0.3 eV from the measured one on average and up to 1.1 eV off, and five vacancies other than O's in compounds with a gap were 0.2 to 1.1 eV too low; no alloy or metallic compound was checked, and of magnetic compounds only two oxides, whose O vacancies were 0.3 and 0.9 eV too high."}, "notes": ["It is in a supercell of 60 atoms that repeats every 10.0 Å.", "In the compound the chemical potential of Se is at most its element's, and wherever it is lower, the vacancy costs less by as much.", "Only the neutral defect was calculated, though in a crystal with a gap a charged one may cost less.", "An element's sites are numbered in the order in which the structure lists them.", "The remaining notes are on the crystal's structure and ground state.", "The gap in r²SCAN+rVV10 is typically 20 to 30% too narrow, by our tests."], "structure": {"cell": {"a": 4.327, "b": 10.001, "c": 12.799, "beta": 109.23}, "sites": [["As", "4e", 0.1074, 0.1756, 0.4892], ["As", "4e", 0.374, 0.1972, 0.7646], ["Se", "4e", 0.1291, 0.6195, 0.5972], ["Se", "4e", 0.3164, 0.0914, 0.3468], ["Se", "4e", 0.4409, 0.7022, 0.3782]], "relaxed_in": "r²SCAN+rVV10", "starting_structure": "a measured one from the Crystallography Open Database"}, "values": {"formation_energy_with_its_atom_put_in_its_element_eV": 0.99, "the_same_with_no_atom_moved_eV": 1.81, "element_as": "trigonal Se (space group P3_121)", "change_of_net_moment_muB": 0.0}, "ground_state": {"method": "r²SCAN+rVV10", "program": "dft", "energy_above_hull_meV_per_atom": 0, "magnetic_order": "none"}, "notes_on_the_results": {"notes": ["Of the sites that DFT relaxed, the cheapest is Se1.", "Relaxing moves the nearest atoms: 2 As by 0.05 to 0.71 Å inwards. The only distance that shortens by 0.4 Å or more, to under 3.6 Å, is As–As, from 3.73 to 2.67 Å.", "The crystal's gap in r²SCAN+rVV10 is 1.50 eV, and the vacancy leaves no level deep in it, and no free electrons or holes. Its filled levels lie in the valence band or near it, so any electrons that it frees lie that low, which doesn't rule out a deep donor.", "A learned potential (PET-OMat) gave DFT its first guesses, and found no other low minimum by pushing the atoms around this vacancy. From the undistorted crystal, DFT reached the same energy. Also relaxed: Se2, 0.29 eV higher (its largest move is As's 0.94 Å and its shortest new contact is As–As at 2.64 Å); Se3, 0.85 eV higher (its largest move is As's 0.22 Å)."]}, "run_times": {"this_property": ["The learned potential PET-OMat, relaxations of a supercell with a vacancy (59 atoms, 3 defect positions): 66 s on 16 vCPUs (AMD EPYC).", "r²SCAN+rVV10 relaxation in a fixed cell, 6 runs (4 k-points): from 54 s (60 atoms, 6 steps) to 88 s (59 atoms, 9 steps) on 16 vCPUs (AMD EPYC), summing to 6.2 min.", "r²SCAN+rVV10 single point, 14 runs (59 atoms): from 20 s (4 k-points) to 80 s (4 k-points, spin-polarised) on 16 vCPUs, summing to 11 min.", "r²SCAN+rVV10 single point, 2 runs (20 atoms): 21 s (12 k-points) and 2.8 min (36 k-points) on 4 vCPUs.", "Together these used 5.0 vCPU-hours.", "Its runs, timed or not, include those on the perfect crystal, but not any shared ones behind its element's energy."]}}